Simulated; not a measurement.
{"formula": "Rb2LiCoH6", "space_group": "P-3m1", "property": "lattice thermal conductivity", "of": {"temperature_K": 600}, "method": {"name": "the phonons' Boltzmann equation with three-phonon, four-phonon and isotope scattering, and wave-like tunnelling between branches, on forces from r²SCAN", "program": "The DFT code, phono3py 4.13 and FourPhonon 1.3, with our own scripts for the force constants", "known_error": "In our tests near 300 K, some in PBEsol, crystals that were too anharmonic for this method or had imaginary modes came out at 0.3 to 4 times the measured value."}, "notes": ["The crystal is taken as perfectly ordered, and any mixing of its elements on one kind of site, as in a solid solution, would usually lower the conductivity, and greatly if their masses differ widely.", "Wavevectors q are in the reciprocal axes of the conventional cell.", "The remaining notes are on the crystal's structure and ground state.", "The gap in r²SCAN is typically 20 to 30% too narrow, by our tests."], "caution": "Some of these results are doubtful; see the notes after them.", "structure": {"cell": {"a": 5.834, "c": 4.711}, "sites": [["Rb", "2d", "1/3", "2/3", 0.2555], ["Li", "1a", 0, 0, 0], ["Co", "1b", 0, 0, 0.5], ["H", "6i", 0.1261, 0.8739, 0.6907]], "relaxed_in": "r²SCAN", "starting_structure": "a calculated one, made by putting other elements into a structure from the Materials Project or the Crystallography Open Database and relaxing it with the learned potential PET-OMat"}, "values": {"conductivity_W_per_m_K": null}, "ground_state": {"method": "r²SCAN", "program": "dft", "energy_above_hull_meV_per_atom": 0, "magnetic_order": "none"}, "notes_on_the_results": {"notes": ["The conductivity isn't settled, since the calculation gives its phonons a mean width of 16.2% of their frequencies, counting none as over 100%, which is too wide for the method, whose limit is 8%. That width may be the method's error, since the crystal has stiff bonds, with phonons up to 1742 cm⁻¹, and where such bonds swing, as in a molecular ion, this method can overstate four-phonon scattering. Without four-phonon scattering, whose calculated rates are unsure once they are so high, the mean width would be 6.5%. The fitted force constants give no imaginary phonon.", "The solution itself came to 2.13 W/(m K), as a mean over directions. That and the figures below may be far off, and count as no values. In our tests, crystals that were too anharmonic mostly came out at 0.4 to 0.9 times their measured conductivities, but CuI at 4 times. The force constants were fitted to the forces in 96 randomly displaced supercells, with Born charges found by perturbation theory with r²SCAN.", "By direction, the solution came to 1.56 W/(m K) in the plane of a and b, and 3.27 along c.", "The heat capacity is 2.23 MJ/(m³ K). In displacements as large as classical thermal motion's, the cubic forces are 28% of the harmonic ones. The strongest bonds set that figure, which says little of a loosely held atom. Over all the modes, most of which carry little heat, the phonons' widths are on average 16.2% of their frequencies, and would be 6.5% without four-phonon scattering. Four-phonon collisions make 17% of the scattering of those that carry the heat.", "Half of the heat is carried by phonons below 60 cm⁻¹, and nine tenths below 199, in a spectrum that reaches 1742 and whose widest gap runs from 1017 to 1467. Half is carried by free paths of over 7.3 nm, in modes that hold 2.9% of the heat capacity. Half is carried by phonons that are faster than 2.3 km/s, and half by those that live longer than 3.4 ps. These medians follow whichever modes still carry the heat, so more scattering can raise them. Those figures are of the mean over directions. In the worst one, half of the heat is carried by modes that hold 0.61% of the heat capacity, and the carriers' velocities have a median component that way of 1.5 km/s, and their lifetimes a median of 5.9 ps. In the best, those are 1.5%, 3.7 km/s and 1.4 ps.", "By frequency, in steps of 25 cm⁻¹ from zero, the shares of the heat are 9, 36, 13, 10, 1, 7, 11, 5 and 6%, with 2% above 225. By branch, counted from the lowest at each wavevector, the first 6 carry 18, 17, 18, 5, 2 and 4%, and the other 24 together 36%.", "These are the 8 modes with the largest shares of the heat on this mesh of 891 wavevectors, each with its number of equivalent wavevectors, its frequency, speed and lifetime, and their joint share: branch 3 at q = (1/9, 0, 0), ×6, 28 cm⁻¹, 3.7 km/s, 13 ps, 3.6%; branch 2 at q = (1/9, 0, 0), ×6, 16 cm⁻¹, 2.2 km/s, 28 ps, 2.9%; branch 3 at q = (0, 1/9, 1/11), ×6, 30 cm⁻¹, 3.1 km/s, 13 ps, 2.4%; branch 1 at q = (1/9, 0, 1/11), ×6, 17 cm⁻¹, 1.9 km/s, 36 ps, 2.3%; branch 2 at q = (0, 1/9, 1/11), ×6, 28 cm⁻¹, 3.0 km/s, 9.9 ps, 1.6%; branch 3 at q = (0, 0, 1/11), ×2, 29 cm⁻¹, 3.7 km/s, 15 ps, 1.4%; branch 1 at q = (1/9, 0, 0), ×6, 11 cm⁻¹, 1.5 km/s, 29 ps, 1.3%; branch 3 at q = (1/9, 1/9, 1/11), ×12, 46 cm⁻¹, 2.6 km/s, 6.3 ps, 1.3%. The modes nearest Γ also stand for the longer waves that the mesh misses, so their shares, and those of the lowest frequencies, depend on the mesh. The four-phonon rates are sampled at random, so the lifetime and share of a mode that is scattered mostly that way can be far off.", "It would be 23% higher without four-phonon scattering, 1% higher with one isotope of each element, and 3% lower by relaxation times, which treat every collision as resisting the flow. Tunnelling between modes gives 18% of it, or 0.38 W/(m K), which is left out of the shares of the heat above. Our own correction for the longest sound waves, which phono3py's mesh samples poorly, gives 7% of the conductivity. In grains of 100 nm, whose walls scatter every phonon, it is 1.90 W/(m K), or 89% as much. That includes 0.39 W/(m K) of tunnelling, which was calculated again with the walls' scattering added to the modes' widths. Of the heat in those grains, tunnelling aside, half is carried below 70 cm⁻¹ and nine tenths below 199, and the lowest three branches carry 49%. With tunnelling, the conductivity within such a grain is 1.35 W/(m K) along a, 1.35 along b and 2.99 along c. Tunnelling isn't calculated again for the mean values without four-phonon scattering and with one isotope of each element, but is held at 0.38 W/(m K).", "By the fitted force constants, the lowest optical mode at Γ is 63 cm⁻¹, moving the atoms mostly along c, with 100% of its kinetic energy on Rb; and the lowest mode of the waves that double the cell, at M, is 42 cm⁻¹, moving the atoms mostly along c, with 56% of its kinetic energy on Rb and 36% on Co. A mode can be low because its atoms are heavy, so these shares needn't show which atom is held most loosely.", "At 600 K its phonons are strongly damped. Heat then also shifts their frequencies, which is left out, and can change the value by a third or more. The widths and the four-phonon share may be too high, and the conductivity too low, since the crystal has stiff bonds, with phonons up to 1742 cm⁻¹, and where such bonds swing, as in a molecular ion, this method can overstate four-phonon scattering. Hydrogen's zero-point motion is large, and its effect on the force constants is left out. In our test, r²SCAN gave LiH 1.5 times its measured conductivity, and NaH 3 times a pressed pellet's.", "A separate calculation of its harmonic spectrum, by frozen waves, found no imaginary mode at its own wavevectors."]}, "run_times": {"this_property": ["Drawing of randomly displaced supercells: 1 s on 4 vCPUs (AMD EPYC).", "r²SCAN single point, 74 runs: from 6 s (30 atoms, 24 k-points) to 22 s (50 atoms, 18 k-points) on 16 vCPUs, summing to 13 min.", "r²SCAN single point, 26 runs: from 14 s (30 atoms, 16 k-points) to 27 s (40 atoms, 12 k-points) on 4 vCPUs (Intel Xeon), summing to 8.6 min.", "r²SCAN DFPT permittivity and Born charges with their ground state (10 atoms, 150 k-points, further k-points of its own for the field's response): 10 s on 16 vCPUs (Intel Xeon).", "phono3py and FourPhonon, phonon Boltzmann transport with three-phonon scattering and randomly sampled four-phonon processes, after a fit of force constants to given forces (10 atoms, 891 three-phonon q-points): 2.8 min on 16 vCPUs (Intel Xeon).", "Together these used 4.7 vCPU-hours."]}}